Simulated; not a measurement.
{"formula": "Sc3TiC2Se2", "space_group": "P3m1", "property": "optical response and colour of a metal", "method": {"name": "r²SCAN", "program": "dft", "known_error": "In our tests on 21 metals, its reflectance near 633 nm missed the measured one by 4 percentage points in the median, but by 19 to 28 in copper, TiN and AuAl₂, and in an earlier test by 38 in VN."}, "notes": ["The spectrum is that of independent particles, without local fields or spin–orbit coupling. The free electrons' damping isn't calculated, but taken as 0.1 eV. The transitions between bands are smeared by 0.1 eV, and their lifetimes, which would smooth peaks and dips, are left out.", "A reflectance is a flat surface's at normal incidence, and the colour is that of its mirror reflection in daylight. They and ε are means over polarisations. The film is free-standing and has that mean ε, and the sunlight is AM1.5G. The sphere is far smaller than the wavelength, and a value for a range is a mean over photon energy.", "The lowest plasmon is taken as the first energy at which ε₁ rises through zero with an ε₂ under 2, or under 5 if that zero is sharp. The strongest peak of energy loss can lie far higher. Over 8 eV ε₁ often grazes zero, so the plasmon can be many eV wide, and another zero could have counted. Its energy hasn't been tested against measurement."], "structure": {"cell": {"a": 3.436, "c": 12.16}, "sites": [["Sc", "1a", 0, 0, 0], ["Sc", "1a", 0, 0, 0.3076], ["Sc", "1b", "1/3", "2/3", 0.5068], ["Ti", "1b", "1/3", "2/3", 0.8096], ["C", "1c", "2/3", "1/3", 0.4093], ["C", "1c", "2/3", "1/3", 0.8955], ["Se", "1a", 0, 0, 0.6668], ["Se", "1b", "1/3", "2/3", 0.1529]], "relaxed_in": "r²SCAN", "starting_structure": "a calculated one from the Open Quantum Materials Database"}, "values": {"unscreened_plasma_energy_of_free_electrons_eV": 2.64, "least_unscreened_plasma_energy_over_polarisations_eV": 0.58, "polarisation_of_plasmon_and_onset": "across c", "lowest_plasmon_eV": 8.79, "interband_onset_eV": 0.36, "reflectance_percent": {"450 nm": 36, "550 nm": 41, "633 nm": 42, "650 nm": 42}, "permittivity_at_633_nm": {"ε1": 13, "ε2": 12}, "interband_ε2": {"0.5 eV": 10, "0.75 eV": 3.3, "1 eV": 3.3, "1.25 eV": 5.8, "1.5 eV": 6.1, "2 eV": 12, "3 eV": 9.5, "5 eV": 9.5}, "colour_CIELAB": {"L*": 70, "a*": -3, "b*": 5, "C*": 6}, "sunlight_absorbed_by_an_opaque_piece_percent": 61, "daylight_through_a_10_nm_film_percent": 31, "width_of_hyperbolic_range_eV": 0.17, "absorption_of_a_small_sphere_in_water_um2_per_um3": {"400 to 700 nm": 12, "700 to 1350 nm": 3.7}, "mean_interband_ε2_from_800_to_2500_nm": 5.7}, "ground_state": {"method": "r²SCAN", "program": "dft", "energy_above_hull_meV_per_atom": 98, "magnetic_order": "none"}, "notes_on_the_results": {"notes": ["The free electrons' plasma energy is 2.64 eV (3.2 across c and 0.6 along c). The plasmon is given for light polarised across c, where the crystal conducts best. That polarisation's ε₁ first rises through zero at 0.84 eV, but with an ε₂ of 5.2 that is too damped to count as a plasmon. The lowest zero that is sharp, or has little loss, is the plasmon at 8.79 eV.", "Up to 8 eV, the mean ε₂ of the transitions between bands has local peaks of 14 at 0.6 eV and 15 at 2.4 eV. For light polarised across c, the ε₂ of the transitions between bands first reaches 1 at 0.36 eV. A clear window, in which it stays under 1 just above the plasmon, is looked for only where the plasmon lies under 5 eV.", "At 633 nm, depending on the polarisation, it reflects 40% across c and 46% along c, a contrast of 6 points.", "Between 0.5 and 5 eV, a small sphere of it in water absorbs with its most prominent peak at 0.80 eV, where its cross-section for each volume is 10 μm² per μm³ and ε is −2.6 + 5.5i for the polarisation that absorbs most. By 5 eV that cross-section has risen further, to 39. The sphere's plasmon needs ε₁ near −3.5 and a small ε₂.", "From 0.3 eV, the lowest energy that is looked at, to 0.47 eV the crystal is hyperbolic: ε₁ is negative for one polarisation and positive for another, and in both larger in size than ε₂. The loss matters least at 0.33 eV, where ε is −64 + 27i across c and 16 + 1.1i along c. Its upper end is set by the negative ε₁, and just beyond it ε is −17 + 19i across c."]}, "run_times": {"this_property": ["r²SCAN single point with independent-particle optics (8 atoms, 676 k-points, 102 bands, k·p interpolation between the k-points): 1.8 min on 4 vCPUs (Intel Xeon)."]}}